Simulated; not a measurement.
{"formula": "SrFe2As2", "space_group": "I4/mmm", "property": "optical response and colour of a metal", "method": {"name": "r²SCAN", "program": "dft", "known_error": "In our tests on 21 metals, its reflectance near 633 nm missed the measured one by 4 percentage points in the median, but by 19 to 28 in copper, TiN and AuAl₂, and in an earlier test by 38 in VN."}, "notes": ["The spectrum is that of independent particles, without local fields or spin–orbit coupling. The free electrons' damping isn't calculated, but taken as 0.1 eV. The transitions between bands are smeared by 0.1 eV, and their lifetimes, which would smooth peaks and dips, are left out.", "A reflectance is a flat surface's at normal incidence, and the colour is that of its mirror reflection in daylight. They and ε are means over polarisations. The film is free-standing and has that mean ε, and the sunlight is AM1.5G. The sphere is far smaller than the wavelength, and a value for a range is a mean over photon energy.", "These are the figures of the magnetic order that is given, and can change much with that order. The plasma energy and colour can be far off if the moments are false. Its magnetic order, with its orbitals, has less symmetry than the structure, and so adds to any difference between polarisations. Domains, or warmth, would average that part out.", "The remaining notes are on the crystal's structure and ground state.", "In square sheets of Fe in tetrahedra, r²SCAN gives moments that are too large, and often a gap. Real crystals with such sheets are mostly metals, with smaller moments or, as in FeSe and LiFeAs, no magnetic order.", "r²SCAN can give a metal moments that are too large, or that the real one lacks, and can choose the wrong order."], "caution": "Some of these results are doubtful; see the notes after them.", "structure": {"cell": {"a": 3.972, "c": 12.664}, "sites": [["Sr", "2a", 0, 0, 0], ["Fe", "4d", 0, 0.5, 0.25], ["As", "4e", 0, 0, 0.3611]], "relaxed_in": "r²SCAN", "starting_structure": "a measured one from the Crystallography Open Database"}, "values": {"unscreened_plasma_energy_of_free_electrons_eV": null, "polarisation_of_plasmon_and_onset": "none, as they are those of the mean ε", "lowest_plasmon_eV": null, "interband_onset_eV": null, "reflectance_percent": {"450 nm": 43, "550 nm": 45, "633 nm": 47, "650 nm": 48}, "permittivity_at_633_nm": {"ε1": 5.9, "ε2": 17}, "interband_ε2": {"0.5 eV": 6.4, "0.75 eV": 6.9, "1 eV": 5.8, "1.25 eV": 10, "1.5 eV": 22, "2 eV": 16, "3 eV": 9.3, "5 eV": 9.5}, "colour_CIELAB": {"L*": 73, "a*": 0, "b*": 2, "C*": 2}, "sunlight_absorbed_by_an_opaque_piece_percent": 55, "daylight_through_a_10_nm_film_percent": 28, "width_of_hyperbolic_range_eV": null, "absorption_of_a_small_sphere_in_water_um2_per_um3": {"400 to 700 nm": 16, "700 to 1350 nm": 2.8}, "mean_interband_ε2_from_800_to_2500_nm": 9.7}, "measured": ["The measured plasma energy is 2.16 eV, in the basal plane, for the total of two Drude terms, at 300 K, by spectroscopic ellipsometry, on a single crystal (Charnukha et al., arXiv:1402.0325, 2014)."], "ground_state": {"method": "r²SCAN", "program": "dft", "energy_above_hull_meV_per_atom": 0, "magnetic_order": "antiferromagnetic"}, "notes_on_the_results": {"notes": ["In this method it is a semimetal, whose few free carriers depend on how the Fermi level is smeared. Their plasma energy comes out about 1.0 eV, which is too rough to count as a value, and the plasmon gets none either.", "Up to 8 eV, the mean ε₂ of the transitions between bands has local peaks of 23 at 1.6 eV and 9.5 at 5.0 eV. It is already over 1 at 0.3 eV, the lowest energy that is looked at, so no onset is given.", "At 633 nm, depending on the polarisation, the reflectance runs from 42 to 51%, a contrast of 9 points.", "Between 0.5 and 5 eV, a small sphere of it in water absorbs with its most prominent peak at 3.48 eV, where its cross-section for each volume is 38 μm² per μm³ and ε is −0.38 + 4.4i for the polarisation that absorbs most. The sphere's plasmon needs ε₁ near −3.5 and a small ε₂.", "From 2.58 eV to 3.66 eV, ε₁ is negative for one polarisation and positive for another, and that is the widest of several such stretches. But to count as hyperbolic it has to be larger in size than ε₂ in both, and no such range is 0.05 eV wide. Within that stretch it comes nearest at 3.12 eV, where ε is −0.41 + 9.2i across c and 3.5 + 7.2i along c.", "The order of its spins splits polarisations that the structure makes alike, so its contrast between polarisations and any hyperbolic range may owe something to that order, and aren't given as values.", "The remaining notes are on the crystal's structure and ground state.", "In its magnetic order, a distortion strains the crystal by up to 2.1%, which is averaged out in the structure that is given."]}, "run_times": {"this_property": ["r²SCAN single point with independent-particle optics (10 atoms, 512 k-points, 88 empty bands, spin-polarised): 39 min on 16 vCPUs (Intel Xeon)."]}}